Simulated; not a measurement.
{"formula": "Tl3Dy2ErTe6", "space_group": "C2/m", "property": "effective masses", "method": {"name": "r²SCAN+rVV10 without spin–orbit coupling or phonons, as the bare bands' conductivity masses, averaged over each edge's carriers at 300 K", "program": "Our DFT code and BoltzTraP2 26.3.1", "known_error": "We have no test with 4f electrons in the core, and in our tests against HSE06 with spin–orbit coupling, r²SCAN's mean masses were 8% off for the electrons of 12 semiconductors and 13% off for the holes of nine, which were mostly too light."}, "notes": ["A carrier's mass is the harmonic mean over directions.", "The distance to the next band is the least at one k-point, among the states within 0.1 eV of the edge.", "Spin–orbit coupling on its heavy atoms can change the masses markedly.", "Real 4f levels, which are left out, can lie within the gap, and then take the place of a band edge.", "Coordinates of k are in the reciprocal axes of the conventional cell.", "The remaining notes are on the crystal's structure and ground state.", "Dy and Er are calculated as trivalent, with their 4f electrons held in the core, so those moments and levels are left out. Their PAW files are pslibrary's, regenerated with an added f projector that was set by agreement with VASP.", "Without spin–orbit coupling, a narrow gap in r²SCAN+rVV10 of a compound of Sb, Te, Hg or Tl can be too wide as well as too narrow.", "With spin–orbit coupling a gap in r²SCAN+rVV10 is usually too narrow, so it needn't be nearer the real one than the gap without.", "The ground state's values with spin–orbit coupling are our DFT code's without it, plus the changes that VASP finds in r²SCAN, since our DFT code can't add it with our PAW files that hold 4f electrons in the core."], "caution": "Some of these results are doubtful; see the notes after them.", "values": {"electron_mass_mₑ": 0.55, "electron_masses_by_direction_mₑ": {"along a": 0.38, "along b": 0.39, "normal to the ab plane": 4.4}, "electron_density_of_states_mass_mₑ": 3.0, "effective_density_of_conduction_states_at_300_K_per_cm3": 1.3e+20, "conduction_bottom_at": "near k = (0.53, 0.41, −0.4)", "distance_to_the_next_conduction_band_eV": 0.09, "hole_mass_mₑ": 0.22, "hole_masses_by_direction_mₑ": {"normal to the ab plane": 0.15, "along a": 0.27, "along b": 0.27}, "hole_density_of_states_mass_mₑ": 0.22, "effective_density_of_valence_states_at_300_K_per_cm3": 2.5e+18, "valence_top_at": "zone-boundary point k = (0, 0, 0.5)", "distance_to_the_next_valence_band_eV": 0.91}, "structure": {"cell": {"a": 7.603, "b": 13.168, "c": 8.478, "beta": 107.39}, "sites": [["Tl", "2a", 0, 0, 0], ["Tl", "4g", 0, 0.3326, 0], ["Dy", "4h", 0, 0.1666, 0.5], ["Er", "2d", 0, 0.5, 0.5], ["Te", "4i", 0.2404, 0, 0.715], ["Te", "8j", 0.2371, 0.3343, 0.7143]], "relaxed_in": "r²SCAN+rVV10", "starting_structure": "a calculated one from the Alexandria database"}, "ground_state": {"method": "r²SCAN+rVV10", "program": "our DFT code", "energy_above_hull_meV_per_atom": 0, "magnetic_order_without_4f_moments": "none"}, "notes_on_the_results": {"notes": ["HSE06 puts the conduction bottom near k = (0.07, 1, −0.13), so the electrons' masses may differ from these.", "The remaining notes are on the crystal's structure and ground state.", "The ground state's band edges weren't searched for again with spin–orbit coupling, so its gap with that may be too wide."]}, "run_times": {"this_property": ["Our DFT code, r²SCAN+rVV10 single point with band energies, 6 runs (12 atoms, 63 k-points): from 16 s (bands at 52 k-points) to 1.7 min (bands at 320 k-points) on 16 vCPUs (Intel Xeon), summing to 5.1 min.", "Our DFT code, r²SCAN+rVV10 single point with band energies (12 atoms, 63 k-points, bands at 1 k-point): 43 s on 4 vCPUs (Intel Xeon).", "BoltzTraP2, band interpolation and Boltzmann transport (12 atoms, 4 bands, 703 irreducible k-points): 21 s on 4 vCPUs (Intel Xeon).", "Together these used 86 vCPU-minutes."]}}